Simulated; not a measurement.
{"formula": "Y2MnAgC", "space_group": "P4/mmm", "property": "electric field gradients and quadrupole couplings", "method": {"name": "r²SCAN", "program": "dft", "known_error": "In our tests on 74 crystals, none a known magnet or with a U, 83 quadrupole couplings lay typically 10% from the measured ones, but small ones can be far off, and in four salts with nearly degenerate d orbitals Fe's Mössbauer splittings were mostly 1.6 to 3 times too large."}, "notes": ["The gradients are for atoms at rest. Vzz is the tensor's principal value of largest size. A coupling is the size of eQVzz/h, for the isotope's tabulated quadrupole moment Q (Stone, IAEA, INDC(NDS)-0833, 2021).", "The gradients are those of the magnetic state, whose order, uneven filling of the orbitals or slight distortion can give a site a gradient or an asymmetry that the structure's symmetry forbids. Where it makes a site's atoms differ, the largest is given. An NQR line leaves out the hyperfine field of that order, which would split it.", "The remaining notes are on the crystal's structure and ground state.", "r²SCAN can give a metal moments that are too large, or that the real one lacks, and can choose the wrong order."], "caution": "Some of these results are doubtful; see the notes after them.", "structure": {"cell": {"a": 4.971, "c": 3.927}, "sites": [["Y", "2e", 0, 0.5, 0.5], ["Mn", "1a", 0, 0, 0], ["Ag", "1c", 0.5, 0.5, 0], ["C", "1b", 0, 0, 0.5]], "relaxed_in": "r²SCAN", "starting_structure": "a calculated one from the Alexandria database"}, "values": {"sites": {"Y": {"Vzz_1e21_V_per_m2": -17.8, "asymmetry": 0.18}, "Mn": {"Vzz_1e21_V_per_m2": -18.7, "asymmetry": 0.0, "Vzz_axis": "along c (towards a neighbouring C)", "isotope": "55Mn", "quadrupole_coupling_size_MHz": 149, "highest_NQR_line_MHz": 44.7}, "Ag": {"Vzz_1e21_V_per_m2": 2.08, "asymmetry": 0.0}, "C": {"Vzz_1e21_V_per_m2": -1.02, "asymmetry": 0.0}}}, "ground_state": {"method": "r²SCAN", "program": "dft", "energy_above_hull_meV_per_atom": 0, "magnetic_order": "antiferromagnetic"}, "notes_on_the_results": {"notes": ["By Löwdin's projections, Mn's d orbitals hold 5.52 electrons, and dxy + dx²−y² − (dxz + dyz)/2 − dz² is −0.14, with z along the axis of Vzz. These counts move charge from anions to cations, so they compare only between sites with like neighbours, and to about 0.03 electron. A positive imbalance makes Vzz more positive, but uneven p orbitals, which aren't counted, often outweigh it.", "At Y, Ag and C, a coarser mesh of k-points may change the gradient by up to a quarter, or by 0.04 × 10²¹ V/m² where it is small."]}, "run_times": {"this_property": ["r²SCAN single point with electric field gradients, 2 runs (10 atoms, spin-polarised): 19 s (968 k-points) and 28 s (2,016 k-points) on 16 vCPUs (AMD EPYC).", "r²SCAN single point (10 atoms, 490 k-points, spin-polarised): 13 s on 16 vCPUs (AMD EPYC).", "Together these used 16 vCPU-minutes."]}}